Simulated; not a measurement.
{"formula": "PbS", "space_group": "Pnma", "property": "point defect", "of": {"defect": "S vacancy"}, "method": {"name": "r²SCAN+rVV10 supercell at one k-point, searched from several starting structures in PBEsol, corrected for its size, and set against HSE06's band edges", "program": "VASP 6.6.1, with our DFT code for the band edges and the permittivity, and pydefect 0.10.1 for the correction", "known_error": "Seven anion vacancies' levels were 0.6 eV from measured ones on average; formation energies were 0.5 eV off for Schottky and Frenkel pairs, nearly all in halides, and a like calculation of neutral oxygen vacancies was 0.8 eV off."}, "notes": ["Charges from +2 to 0 were calculated, in a supercell of 48 atoms whose images lie 9.5 Å apart. There, at one mean-value k-point, away from Γ, VASP relaxed four defect structures with PBEsol, and then, with r²SCAN+rVV10, the best at each charge that the defect held. A relaxation stops, often at its first step in the second functional, once it is predicted to gain under 4 meV more in the first or 8 meV in the second, and that gain is counted. One that runs out of steps may have up to 50 meV left. The size correction (after Kumagai and Oba) uses a static permittivity of 23 to 77 by axis.", "The remaining notes are on the crystal's structure and ground state.", "Without spin–orbit coupling, the gap in r²SCAN+rVV10 of a compound of Pb, Bi or Po can be far wider than the real one, as it is in PbTe and Bi₂Te₃.", "With spin–orbit coupling a gap in r²SCAN+rVV10 is usually too narrow, so it needn't be nearer the real one than the gap without."], "caution": "Some of these results are doubtful; see the notes after them.", "structure": {"cell": {"a": 11.773, "b": 4.202, "c": 4.236}, "sites": [["Pb", "4c", 0.1254, 0.25, 0.137], ["S", "4c", 0.3566, 0.25, 0.0793]], "relaxed_in": "r²SCAN+rVV10", "starting_structure": "a calculated one from the Materials Project"}, "values": {"stable_charges": null, "transition_levels": null, "formation_energy_with_fermi_level_at_valence_band_top_eV": null, "formation_energy_with_fermi_level_in_mid_gap_eV": null}, "ground_state": {"method": "r²SCAN+rVV10", "program": "our DFT code", "energy_above_hull_meV_per_atom": 14, "magnetic_order": "none"}, "notes_on_the_results": {"notes": ["The band edges are HSE06's, by our DFT code, 1.7 eV apart. Aligned by the mean electrostatic potential, HSE06's valence-band top lies 0.21 eV below r²SCAN+rVV10's, and its conduction-band bottom 0.05 eV above r²SCAN+rVV10's, whose gap is 1.44 eV with the supercell's settings. These values leave out spin–orbit coupling, which narrows the ground state's gap by 0.39 eV. Unless it is said below, a deep level stays put while those edges move, so its depth changes by that edge's shift.", "The defect's levels aren't settled, since at every charge that was calculated some of the charge was in a band, and not on the defect.", "The remaining notes are on the crystal's structure and ground state.", "Started from a learned potential's guess instead, DFT relaxes the crystal into another form, with space group Fm-3m and 26.22 Å³ per atom, which is 14 meV per atom lower.", "The crystal lies 14 meV per atom above another structure of this formula, a measured one (COD 9013402) in space group Fm-3m."]}, "run_times": {"this_property": ["Our DFT code, r²SCAN single point, 2 runs (8 atoms): 7 s (50 k-points) and 10 s (196 k-points) on 4 vCPUs (AMD EPYC).", "Our DFT code, r²SCAN single point with band energies, 3 runs (8 atoms): from 8 s (50 k-points, bands at 20 k-points) to 15 s (50 k-points, bands at 91 k-points) on 4 vCPUs (AMD EPYC), summing to 32 s.", "Our DFT code, HSE06 single point with band energies (8 atoms, 96 k-points, bands at 9 k-points): 2.2 min on 16 vCPUs (AMD EPYC).", "Our DFT code, r²SCAN DFPT Γ-point phonons, permittivity and Born charges with their ground state (8 atoms, 80 k-points, 324-point k-mesh for the density and further k-points of its own for the field's response): 81 s on 16 vCPUs (AMD EPYC).", "pydefect, finite-size charge corrections: 2 s on 4 vCPUs (AMD EPYC).", "Its runs, timed or not, include those on the perfect crystal, and any on an element, but not those behind its hull of competing phases."]}}